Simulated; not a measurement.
{"formula": "BiMn2OsO8", "space_group": "Cmmm", "property": "Bader charges", "method": {"name": "r²SCAN+U (U = 1.7 eV on Mn), with Bader's analysis of the density", "program": "our DFT code", "known_error": "In our tests on over 100 crystals, our DFT code's and VASP's mean charges of an element differed by 0.01 e in the median, and by about 0.3 e at most, in perchlorates, where our DFT code's match a calculation with all the electrons."}, "notes": ["Sites are numbered by element in the order of the structure's list, and are given only where an element's atoms differ by 0.05 e or more.", "A Bader charge is not an oxidation state: in a salt it's usually smaller, and in an alloy it also counts how the atoms share the space.", "Our own script averages the atoms' charges, and gives any maximum of the density on a bond between two like atoms of a non-metal or metalloid to those atoms.", "Electrons between the atoms, as in an electride, count as an atom's unless the density has a maximum there.", "The values leave out spin–orbit coupling.", "The remaining notes are on the crystal's structure and ground state.", "The magnetic orders were compared without spin–orbit coupling, which is strong on Os, and can change which is lowest.", "r²SCAN+U can choose the wrong magnetic order, or give one to a crystal that really has none."], "caution": "The crystal's structure or ground state is in some doubt; see the notes after the results.", "values": {"mean_charges_e": {"Bi": 2.4, "Mn": 1.84, "Os": 2.52, "O": -1.08}, "charges_of_unlike_sites_e": {"O1": -1.14, "O2": -1.02, "O3": -1.07}, "mean_basin_volumes_Å3": {"Bi": 13.9, "Mn": 8.2, "Os": 10.2, "O": 12.1}}, "structure": {"cell": {"a": 6.537, "b": 6.464, "c": 6.504}, "sites": [["Bi", "2a", 0, 0, 0], ["Mn", "4l", 0, 0.5, 0.2551], ["Os", "2d", 0, 0, 0.5], ["O", "4g", 0.3199, 0, 0], ["O", "4h", 0.2842, 0, 0.5], ["O", "8n", 0, 0.1999, 0.2756]], "relaxed_in": "r²SCAN+U (U = 1.7 eV on Mn)", "starting_structure": "a calculated one from the Alexandria database"}, "ground_state": {"method": "r²SCAN+U", "program": "our DFT code", "energy_above_hull_meV_per_atom": 94, "magnetic_order": "antiferromagnetic", "kind_of_order_is_decided_in_this_method": false}, "notes_on_the_results": {"notes": ["The remaining notes are on the crystal's structure and ground state.", "The crystal comes out as a metal with its U, which suits insulators: a U favours moments, and an order of charges or orbitals that would open a gap can be missed."]}, "run_times": {"this_property": ["Our DFT code, r²SCAN+U single point with Bader charges (24 atoms, 320 k-points, spin-polarised): 73 s on 16 vCPUs (Intel Xeon)."]}}